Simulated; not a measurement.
{"formula": "Ca2CuF6", "space_group": "P4_2/mnm", "property": "refractive index and optical absorption", "method": {"name": "r²SCAN by independent particles, moved to HSE06's gap, without excitons, local fields, phonons or spin–orbit coupling", "program": "dft", "known_error": "We have no test on magnets, and in our tests on 54 other crystals with direct gaps over 1.2 eV, it missed the refractive index measured below the gap by 3% on average."}, "notes": ["The onsets share the error of HSE06's gap. In our tests on 44 magnetic insulators of 3d metals, HSE06 missed the measured gap, mostly an edge of absorption, by 0.7 eV on average, and was usually too wide.", "The remaining notes are on the crystal's structure and ground state.", "r²SCAN can choose the wrong magnetic order, or give one to a crystal that really has none."], "caution": "Some of these results are doubtful; see the notes after them.", "values": {"refractive_index_at_long_wavelengths": 1.42, "electronic_permittivity": 2.02, "refractive_index_at_589_nm": 1.43, "birefringence_at_long_wavelengths": 0.008, "birefringence_at_589_nm": 0.008, "abbe_number": 100, "onset_of_direct_absorption_at_1_per_μm_eV": 4.62, "onset_above_band_gap_eV": 0.15, "onset_of_direct_absorption_at_10_per_μm_eV": 7.63, "direct_absorption_at_589_nm_per_μm": 0, "efficiency_of_an_ideal_solar_cell_0.5_μm_thick_by_direct_absorption_percent": 0.0}, "structure": {"cell": {"a": 4.955, "c": 10.362}, "sites": [["Ca", "4e", 0, 0, 0.3339], ["Cu", "2a", 0, 0, 0], ["F", "4f", 0.2753, 0.2753, 0], ["F", "8j", 0.313, 0.313, 0.3421]], "relaxed_in": "r²SCAN", "starting_structure": "a calculated one from the Alexandria database"}, "ground_state": {"method": "r²SCAN", "program": "dft", "energy_above_hull_meV_per_atom": 104, "magnetic_order": "ferromagnetic", "kind_of_order_is_decided_in_this_method": false}, "notes_on_the_results": {"notes": ["Every transition is moved up by 3.37 eV, which makes the least direct gap 4.48 eV, as in HSE06. That is also its band gap.", "The transition across r²SCAN's least direct gap, at Γ, is forbidden or nearly so: its Kane energy 2|p|²/m is under 0.01 eV. No transition at that point up to 3.0 eV higher has a mean Kane energy of 1 eV.", "Some polarisation reaches 1 per μm at 4.58 eV, and each has done so by 7.39 eV. But they don't all reach it at once until 7.61 eV. By axis, it is first reached at 7.38 eV across c and 4.58 eV along c.", "Up to 11 eV, the mean ε₂, smoothed by 0.1 eV, has peaks of 0.41 at 8.0 eV and 1.0 at 9.3 eV.", "The shift exceeds the gap that it corrects, so the strength of the absorption near the edge is uncertain. Where that absorption is strong, the index is uncertain too, even at long wavelengths. In a magnet one shift for all transitions is crude, and those within an ion's own shell, which colour many such crystals, are missing.", "The remaining notes are on the crystal's structure and ground state.", "Another structure of this formula, one built by analogy with a form of Sr₂CuF₆, in space group Cmce, lies 100 meV per atom below the crystal.", "The magnetic order is undecided, since the lowest states are too close to rank with confidence.", "The gap depends on the order: in r²SCAN and on the same k-points, another state, with opposed spins and no net moment, has a gap that is 0.09 eV wider.", "Without a U, the gap in r²SCAN of a compound with moments on an open d shell can be several times too narrow."]}, "run_times": {"this_property": ["HSE06 single point with band energies (18 atoms, 36 k-points, bands at 4 k-points, spin-polarised): 51 s on 16 vCPUs (AMD EPYC).", "r²SCAN single point with independent-particle optics (18 atoms, 144 k-points, 157 bands, k·p interpolation between the k-points, spin-polarised): 2.5 min on 4 vCPUs (AMD EPYC).", "r²SCAN single point with independent-particle optics (18 atoms, 144 k-points, 1 k-point for the optics, 44 empty bands, spin-polarised): 89 s on 4 vCPUs (AMD EPYC).", "Together these used 29 vCPU-minutes."]}}